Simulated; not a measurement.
{"formula": "AgSn2SeS3", "space_group": "R-3m", "property": "orbital make-up of the electronic states", "method": {"name": "r²SCAN+rVV10, with Löwdin's projections of the states", "program": "our DFT code", "known_error": "In our tests on 61 crystals, our DFT code and VASP agreed within 0.05 eV on a centre and 1 point on a share nine times in ten, but another choice of orbitals often changes a share by 10 to 60% of itself, and typically moves a centre by 0.1 eV, or by 0.3 for an early metal's d and 0.7 for a metal's p."}, "notes": ["Our DFT code projects the states on free atoms' orbitals, made orthogonal by Löwdin's method, and our own script averages over energy, so counts and shares are approximate.", "A shell's centre is the mean energy of the middle 80% of its filled states, over all its element's atoms, and its marks are the means around their 10% and 90% points. Its count includes its share of the bonds, so a formally empty shell has one too.", "Energies are from the Fermi level, and states are counted down to −12 eV, or −17 for Sn 5s, Sn 5p, Se 4p and S 3p. A shell may have gaps between its marks, so its centre is a mean and needn't be a level. Weight in a distant band can pull a mark far out, and the centre too.", "Densities of states are of both spins, and are converged to about 5%, except beside narrow peaks and in dips. Those at the Fermi level are averaged over about 0.1 eV, so beside a steep edge they take in its tail.", "The rest of the states lies in shells that aren't named, such as most elements' outer s, or in no orbital, as between the atoms. Most metals' empty p shells aren't projected on, so their neighbours' counts and shares take in part of that weight.", "These states are calculated without spin–orbit coupling, which would split Se 4p and Sn 5p."], "structure": {"cell": {"a": 7.787, "c": 19.025}, "sites": [["Ag", "6c", 0, 0, 0.3943], ["Sn", "3a", 0, 0, 0], ["Sn", "9d", 0.5, 0, 0.5], ["Se", "6c", 0, 0, 0.2509], ["S", "18h", 0.1564, 0.8436, 0.0916]], "relaxed_in": "r²SCAN+rVV10", "starting_structure": "a calculated one from the Alexandria database"}, "values": {"filled_shells": {"Ag 4d": {"electrons_per_atom": 9.8, "centre_eV": -4.35, "lower_mark_eV": -5.6, "upper_mark_eV": -2.4}, "Sn 5s": {"electrons_per_atom": 1.4, "centre_eV": -7.97, "lower_mark_eV": -13.5, "upper_mark_eV": -1.6}, "Sn 5p": {"electrons_per_atom": 1.9, "centre_eV": null, "lower_mark_eV": null, "upper_mark_eV": -3.1}, "Se 4p": {"electrons_per_atom": 4.5, "centre_eV": -3.62, "lower_mark_eV": -6.6, "upper_mark_eV": -1.8}, "S 3p": {"electrons_per_atom": 4.6, "centre_eV": -4.01, "lower_mark_eV": -7.1, "upper_mark_eV": -1.8}}, "states_at_the_fermi_level_per_eV_per_atom": 0.43, "mean_states_per_eV_per_atom_in_ranges_from_the_fermi_level": {"−1.5 to 0 eV": 0.095, "−0.3 to 0 eV": 0.32, "0 to 0.3 eV": 0.47, "0 to 1.5 eV": 0.29}, "shares_at_the_fermi_level_percent": {"S 3p": 47, "Sn 5s": 33, "Se 4p": 8, "Ag 4d": 3, "Sn 5p": 2, "the rest": 7}, "states_at_the_fermi_level_per_eV_per_atom_of_its_element": {"Ag 4d": 0.085, "Sn 5s": 0.49, "Sn 5p": 0.029, "Se 4p": 0.25, "S 3p": 0.47}}, "ground_state": {"method": "r²SCAN+rVV10", "program": "our DFT code", "energy_above_hull_meV_per_atom": 54, "magnetic_order": "none"}, "notes_on_the_results": {"notes": ["Part of Sn 5p lies far down, among the s bands, which pull its lower mark down to −14.3 eV, and can pull its centre too, which comes out at −6.72 eV, so neither is given as a value.", "Within 1.5 eV of the Fermi level the density of states, per eV and atom and averaged over about 0.1 eV, is highest (0.63) at +0.55 eV. It stays above half of that from −0.18 to +0.83 eV. Within 1.5 eV of the Fermi level it is lowest (0.000) at +1.35 eV."]}, "run_times": {"this_property": ["Our DFT code, r²SCAN+rVV10 single point with density of states (14 atoms, 6×6×6 k-mesh, 11×11×11 k-mesh for the density of states): 43 s on 16 vCPUs (AMD EPYC)."]}}